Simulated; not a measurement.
{"material": "amorphous SiO₂/largely crystalline HfO₂ with an oxide layer of 50% C and 50% Ca", "family": "dipole layers between amorphous silica and largely crystalline hafnia", "design": {"dopant": "C", "codopant": "Ca", "share": 50}, "added_cations_1e14_per_cm2": {"C": 3.63, "Ca": 3.63}, "method": "Learned potentials made this structure. NEP89 quenched the two films, and PET-MAD relaxed them, and then, with every mass set to 25 u, melted the middle of the stack at 5000 K, held it at 3200 K for 4.5 ps, cooled it to 1400 K in 9 ps and then to 100 K, and relaxed it. r²SCAN at 500 eV (PAW, Γ point, dipole correction) then relaxed it for up to 12 steps, towards 0.12 eV/Å. Atoms tagged 0 stayed where the potentials put them, and those tagged 2 moved as one body. The undoped stacks' and crystalline oxides' values were calculated beforehand in the DFT code, with the same PAW files. A threshold shift is the vacuum step of a blank, which is the same stack with a layer of HfO₂, less this stack's. In trials with C alone, no chain of bonds joined the silica to the hafnia in 12 of 16 cells. The shift of such a cell is that of two separate faces with the oxide between them, and not of a bonded gate stack. About half of the carbon was free CO₂.", "check_against_measurements": "This method missed its check: for six elements, differences between mean shifts were 0.32 V off, where 0.25 was allowed and predicting no change gives 0.44. That supports a large change's direction, and not its size. The other quantities are unchecked. No measured shift was compared for C. No measured shift was compared for Ca.", "limits": "There is no silicon channel, gate metal or fixed charge, and the layer was put at the interface by hand. The potentials have no explicit long-range electrostatics. PET-MAD's energies favour large dipoles more than r²SCAN's do, so it probably exaggerates differences between layers. The slab's free faces can set its gap. The melt's height is fixed by an assumed volume for each oxide, which the added thickness mostly repeats.", "note": "This is one small glass. Its step scatters from glass to glass by 0.6 to 1.2 V, depending on the layer, so only the mean of many is a prediction. A state's shares are as the DFT code divides it among the atoms, and another division would give other shares.", "zero_of_the_shifts": "The blank only adds HfO₂ to HfO₂, which should shift nothing, yet its vacuum step lies 0.26 ± 0.05 V from that of the stack with no layer, for an unknown cause. So the zero of these shifts is unsure by about that much, and those from the blank were mostly more negative than the measured ones.", "threshold_shift_of_all_cells_V": {"mean": -0.777, "standard_error": 0.092, "cells": 124, "mean_from_the_stack_with_no_layer": -0.517}, "r2SCAN": {"vacuum_step_hafnia_less_silica_eV": -0.381, "slab_gap_eV": 4.322, "highest_filled_state_shares": {"O": 0.94, "Si": 0.02, "Hf": 0.02, "C": 0.0, "Ca": 0.02}, "lowest_empty_state_shares": {"O": 0.69, "Si": 0.26, "Hf": 0.02, "C": 0.02, "Ca": 0.01}, "threshold_shift_V": -0.587, "largest_force_left_eV_per_angstrom": 2.738, "dopants": {"C": {"effective_coordination_number": 2.2, "oxygen_bond_angstrom": 1.199, "share_of_its_oxygens_on_Si": 0.11, "share_of_its_oxygens_on_Hf": 0.11}, "Ca": {"effective_coordination_number": 4.6, "oxygen_bond_angstrom": 2.324, "share_of_its_oxygens_on_Si": 0.29, "share_of_its_oxygens_on_Hf": 0.47}}, "Si_O_Si_bridges": 46, "oxygens_on_one_Si": 4, "O_O_bonds": 0}, "structure_from_the_learned_potentials": {"cell_angstrom": [10.5, 10.5, 30.0], "elements": "O O O Si O O Si O O Si Si Si O O Si Si O Si O Si O Si Si Si O O Si O Si O O O Si Si O O Si O O Si O O Si O O O O O O O O O O Si O Si Si O O Si O O O O O O O O Si O O O O Hf Hf O O O O O O O O Hf Hf O O Hf O O O Hf O O O O Hf Hf O O O O Hf O Hf O O O Hf O Hf Hf O O O O O Hf Hf Hf O O O Hf Hf O O Hf O Hf O O O Hf O Hf O O O O Hf O Hf O C O Ca O O Ca O O O C O C O O Ca C Ca O O O", "tags": "01101111001111000100001000001101110101111011110100001100111001111000101021211221222121121211111111222211122221221211122112212211122222112112221111111111111111111111", "positions_angstrom": [[9.99, 1.163, 5.629], [6.701, 1.061, 11.238], [4.892, 0.462, 13.043], [6.334, 0.602, 7.419], [10.032, 8.379, 9.638], [8.052, 6.748, 11.973], [8.318, 5.134, 12.158], [1.274, 10.074, 9.767], [8.33, 4.993, 8.122], [7.31, 4.896, 9.386], [1.208, 2.805, 9.03], [4.422, 8.566, 10.174], [0.068, 9.671, 12.073], [0.494, 3.379, 10.377], [10.016, 8.405, 8.01], [2.273, 7.023, 7.239], [2.165, 5.665, 6.341], [7.103, 7.555, 10.916], [5.89, 4.426, 8.705], [10.462, 2.546, 6.418], [2.137, 4.033, 8.411], [7.879, 7.685, 6.196], [3.765, 4.069, 12.077], [8.198, 4.75, 6.505], [9.816, 9.944, 7.509], [5.176, 10.099, 6.867], [4.969, 8.501, 7.089], [7.59, 0.715, 6.401], [6.077, 4.113, 14.119], [6.986, 6.49, 9.716], [8.616, 7.689, 7.634], [4.657, 4.615, 13.325], [0.79, 4.451, 11.556], [10.344, 9.755, 10.475], [2.608, 6.528, 8.764], [7.857, 4.302, 10.788], [9.007, 10.452, 6.184], [4.508, 2.694, 11.567], [3.725, 5.171, 10.871], [7.611, 0.082, 10.28], [2.198, 0.704, 11.908], [3.49, 7.952, 6.645], [1.195, 10.455, 13.015], [7.697, 9.044, 10.79], [9.2, 0.43, 10.238], [6.286, 2.566, 13.51], [8.546, 9.016, 5.432], [9.908, 4.724, 12.393], [6.987, 0.029, 8.784], [0.841, 7.789, 7.288], [8.214, 6.169, 5.662], [1.482, 3.083, 6.058], [3.144, 7.766, 10.853], [5.644, 1.74, 12.285], [6.249, 7.796, 6.351], [5.566, 3.624, 7.306], [2.666, 6.293, 10.332], [2.015, 9.353, 13.841], [2.4, 1.774, 9.449], [2.477, 4.132, 6.826], [10.492, 2.224, 8.001], [7.411, 4.787, 13.414], [5.536, 8.032, 11.283], [3.94, 10.132, 10.186], [2.109, 3.909, 12.462], [5.664, 2.043, 7.619], [4.088, 3.887, 6.678], [4.992, 8.235, 8.678], [2.504, 0.434, 10.354], [6.736, 4.058, 6.258], [1.223, 5.883, 10.928], [9.41, 3.754, 6.075], [3.617, 0.33, 22.554], [8.938, 0.136, 20.402], [2.205, 5.587, 23.039], [2.604, 0.341, 18.846], [4.94, 9.007, 20.668], [8.826, 2.089, 24.518], [8.827, 9.084, 24.52], [2.412, 5.483, 20.922], [1.09, 0.338, 22.754], [6.341, 3.839, 22.754], [0.768, 9.088, 24.566], [2.9, 7.386, 17.171], [10.121, 0.337, 24.146], [4.51, 7.802, 18.438], [2.404, 9.258, 20.917], [2.206, 9.087, 23.039], [0.141, 3.5, 19.499], [8.826, 5.589, 24.521], [0.106, 0.658, 19.44], [8.866, 3.999, 20.31], [7.995, 2.059, 20.841], [7.663, 0.22, 18.912], [7.676, 5.54, 20.979], [5.178, 2.065, 20.872], [3.775, 7.275, 20.414], [6.444, 2.016, 19.292], [8.869, 7.332, 22.561], [3.576, 9.085, 24.512], [8.869, 0.333, 22.563], [0.767, 2.088, 24.567], [1.252, 9.325, 19.237], [7.56, 9.081, 20.902], [1.287, 5.341, 19.167], [6.342, 0.34, 22.753], [3.616, 3.834, 22.556], [1.088, 3.837, 22.751], [4.869, 7.337, 24.14], [9.899, 5.874, 19.736], [7.457, 9.088, 23.046], [2.204, 2.088, 23.038], [9.971, 8.788, 20.062], [6.015, 2.088, 24.567], [7.73, 3.638, 18.772], [7.342, 7.414, 18.813], [2.55, 2.053, 20.844], [4.868, 0.336, 24.139], [10.121, 3.837, 24.145], [1.501, 2.101, 18.814], [1.584, 8.904, 17.26], [1.091, 7.337, 22.753], [6.342, 7.339, 22.755], [3.996, 3.82, 20.38], [4.869, 3.837, 24.14], [6.016, 5.587, 24.568], [5.202, 0.4, 18.88], [6.195, 9.09, 19.101], [4.868, 5.65, 20.16], [7.456, 2.088, 23.045], [3.574, 2.086, 24.509], [3.576, 5.589, 24.51], [0.769, 5.586, 24.565], [10.121, 7.336, 24.145], [3.821, 7.365, 15.523], [8.577, 7.264, 20.346], [3.618, 7.333, 22.554], [5.143, 3.382, 18.709], [1.41, 2.02, 16.872], [8.866, 3.836, 22.563], [7.456, 5.588, 23.047], [6.016, 9.09, 24.567], [3.87, 0.396, 20.468], [2.034, 7.339, 19.294], [0.638, 7.012, 14.325], [7.373, 9.581, 14.649], [2.111, 0.077, 15.878], [1.542, 6.456, 13.84], [3.566, 1.711, 14.419], [3.866, 8.248, 13.611], [0.694, 1.054, 14.069], [6.494, 9.285, 16.766], [8.073, 1.733, 16.205], [4.251, 0.676, 14.233], [4.357, 10.222, 15.044], [8.793, 2.533, 15.793], [2.623, 3.815, 18.897], [9.524, 3.337, 15.375], [6.17, 5.168, 17.87], [6.932, 9.448, 15.706], [1.488, 2.946, 14.859], [10.224, 7.505, 14.822], [1.748, 5.768, 17.27], [6.076, 4.379, 15.663]]}, "structure_after_r2SCAN": {"cell_angstrom": [10.5, 10.5, 30.0], "elements": "O O O Si O O Si O O Si Si Si O O Si Si O Si O Si O Si Si Si O O Si O Si O O O Si Si O O Si O O Si O O Si O O O O O O O O O O Si O Si Si O O Si O O O O O O O O Si O O O O Hf Hf O O O O O O O O Hf Hf O O Hf O O O Hf O O O O Hf Hf O O O O Hf O Hf O O O Hf O Hf Hf O O O O O Hf Hf Hf O O O Hf Hf O O Hf O Hf O O O Hf O Hf O O O O Hf O Hf O C O Ca O O Ca O O O C O C O O Ca C Ca O O O", "tags": "01101111001111000100001000001101110101111011110100001100111001111000101021211221222121121211111111222211122221221211122112212211122222112112221111111111111111111111", "positions_angstrom": [[9.99, 1.163, 5.629], [6.732, 1.002, 11.179], [5.015, 0.261, 12.973], [6.334, 0.602, 7.419], [10.047, 8.327, 9.623], [8.063, 6.676, 11.954], [8.33, 5.064, 12.151], [1.284, 10.03, 9.716], [8.33, 4.993, 8.122], [7.31, 4.896, 9.386], [1.212, 2.796, 9.031], [4.441, 8.54, 10.168], [0.063, 9.558, 12.028], [0.492, 3.355, 10.367], [10.016, 8.405, 8.01], [2.273, 7.023, 7.239], [2.165, 5.665, 6.341], [7.141, 7.524, 10.914], [5.89, 4.426, 8.705], [10.462, 2.546, 6.418], [2.137, 4.033, 8.411], [7.879, 7.685, 6.196], [3.769, 3.945, 12.01], [8.198, 4.75, 6.505], [9.816, 9.944, 7.509], [5.176, 10.099, 6.867], [4.969, 8.501, 7.089], [7.59, 0.715, 6.401], [6.09, 3.949, 14.022], [6.993, 6.485, 9.698], [8.616, 7.689, 7.634], [4.726, 4.492, 13.199], [0.814, 4.394, 11.576], [10.364, 9.701, 10.45], [2.608, 6.528, 8.764], [7.836, 4.267, 10.772], [9.007, 10.452, 6.184], [4.471, 2.533, 11.521], [3.748, 5.068, 10.806], [7.653, 0.038, 10.256], [2.209, 0.586, 11.882], [3.49, 7.952, 6.645], [1.288, 10.188, 12.958], [7.746, 8.999, 10.759], [9.237, 0.387, 10.2], [6.348, 2.448, 13.389], [8.546, 9.016, 5.432], [9.909, 4.667, 12.36], [6.987, 0.029, 8.784], [0.841, 7.789, 7.288], [8.214, 6.169, 5.662], [1.482, 3.083, 6.058], [3.213, 7.683, 10.858], [5.644, 1.606, 12.225], [6.249, 7.796, 6.351], [5.566, 3.624, 7.306], [2.696, 6.223, 10.325], [2.141, 8.94, 13.508], [2.39, 1.749, 9.441], [2.477, 4.132, 6.826], [10.492, 2.224, 8.001], [7.431, 4.715, 13.421], [5.577, 8.019, 11.258], [3.937, 10.089, 10.152], [2.143, 3.824, 12.412], [5.664, 2.043, 7.619], [4.088, 3.887, 6.678], [4.992, 8.235, 8.678], [2.504, 0.391, 10.326], [6.736, 4.058, 6.258], [1.268, 5.83, 10.957], [9.41, 3.754, 6.075], [3.954, -1.164, 22.134], [9.206, -1.35, 20.002], [2.542, 4.093, 22.619], [2.885, -1.109, 18.463], [5.26, 7.534, 20.239], [9.163, 0.594, 24.099], [9.164, 7.59, 24.1], [2.719, 4.069, 20.488], [1.427, -1.157, 22.334], [6.678, 2.344, 22.334], [1.105, 7.594, 24.146], [3.185, 6.062, 16.669], [10.458, -1.158, 23.726], [4.794, 6.337, 17.993], [2.745, 7.723, 20.491], [2.543, 7.593, 22.619], [0.513, 2.103, 19.331], [9.164, 4.094, 24.101], [0.39, -0.827, 19.114], [9.166, 2.524, 19.908], [8.282, 0.576, 20.412], [7.974, -1.271, 18.471], [8.007, 4.066, 20.541], [5.496, 0.577, 20.423], [4.047, 5.827, 19.99], [6.763, 0.555, 18.84], [9.206, 5.837, 22.142], [3.913, 7.591, 24.092], [9.206, -1.162, 22.143], [1.104, 0.594, 24.147], [1.533, 7.861, 18.862], [7.866, 7.592, 20.476], [1.618, 3.91, 18.718], [6.679, -1.155, 22.334], [3.953, 2.34, 22.136], [1.425, 2.343, 22.331], [5.206, 5.843, 23.721], [10.182, 4.42, 19.152], [7.794, 7.594, 22.627], [2.541, 0.594, 22.619], [10.292, 7.317, 19.72], [6.352, 0.593, 24.147], [8.1, 2.131, 18.333], [7.661, 5.965, 18.402], [2.902, 0.575, 20.48], [5.206, -1.158, 23.719], [10.458, 2.342, 23.725], [1.762, 0.661, 18.663], [1.768, 7.5, 16.894], [1.428, 5.842, 22.333], [6.679, 5.844, 22.336], [4.34, 2.367, 19.976], [5.206, 2.343, 23.72], [6.353, 4.093, 24.148], [5.507, -1.076, 18.436], [6.513, 7.626, 18.684], [5.197, 4.22, 19.805], [7.793, 0.594, 22.626], [3.911, 0.591, 24.09], [3.913, 4.094, 24.091], [1.106, 4.092, 24.146], [10.458, 5.842, 23.725], [3.919, 6.89, 15.09], [8.925, 5.786, 19.92], [3.955, 5.839, 22.134], [5.502, 1.981, 18.325], [1.55, 0.784, 16.773], [9.203, 2.341, 22.143], [7.793, 4.094, 22.628], [6.353, 7.595, 24.147], [4.208, -1.091, 20.044], [2.337, 5.872, 18.798], [0.053, 6.756, 14.833], [6.67, 8.102, 14.014], [2.212, -1.045, 15.733], [0.858, 5.985, 14.496], [3.819, 1.508, 14.43], [4.1, 8.014, 13.32], [0.86, 0.644, 14.137], [6.675, 7.802, 16.333], [8.554, 0.553, 15.69], [4.372, 0.426, 14.181], [4.393, 9.891, 14.902], [9.168, 1.564, 15.686], [2.952, 2.373, 18.543], [9.743, 2.6, 15.668], [6.496, 3.966, 17.777], [6.662, 7.949, 15.174], [1.778, 2.387, 15.296], [9.725, 7.521, 15.143], [2.155, 4.262, 16.739], [5.983, 4.095, 15.572]]}, "run_times": ["melt and quench of 2 cells with the learned potential PET-MAD, 64 runs (164 atoms): 2,156 to 4,932 s each on 4 vCPUs (AMD EPYC, Intel Xeon).", "r²SCAN relaxation, 125 runs (164 atoms): 141 to 1,114 s each on 16 vCPUs (AMD EPYC, Intel Xeon).", "HSE06 single point, 4 runs (164 atoms): 451 to 696 s each on 16 vCPUs (AMD EPYC)."]}